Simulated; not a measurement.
{"material": "amorphous Hf₆₀Al₂₀Zr₁₄Si₆ oxynitride with 49% N", "nominal_atomic_percent": {"Al": 7.92, "Hf": 23.75, "N": 29.6, "O": 30.81, "Si": 2.38, "Zr": 5.54}, "how_its_cells_were_made": "The learned potential PET-MAD-S 1.6 cooled 6 melts of about 101 atoms (starting temperature 4200 to 4500 K) at 93 to 290 K/ps, with its pressure corrected to DFT's, to 45% of their starting temperature, and then to 300 K in a few ps. VASP, in r²SCAN+rVV10 without spin, then relaxed each glass's atoms and volume at 0 K. Springs kept the hot anions from pairing. So fast a quench leaves more disorder than a real glass has, and the composition may really crystallise or unmix.", "cell": "Number 4 of 6. One cell's values scatter about the glass's.", "atoms_in_the_cell": {"Al": 8, "Hf": 24, "N": 30, "O": 31, "Si": 3, "Zr": 5}, "structure": {"method": "A learned potential's quench, last relaxed in r²SCAN+rVV10 by our DFT code.", "cubic_cell_side_angstrom": 10.765, "positions_angstrom": {"Al": [[10.75, 2.64, 2.71], [10.16, 0.2, 1.11], [0.61, 9.11, 3.97], [0.91, 3.32, 5.68], [5.2, 1.97, 6.21], [0.86, 6.56, 6.52], [1.95, 5.12, 8.85], [9.21, 1.63, 5.44]], "Hf": [[7.51, 9.99, 5.71], [9.62, 3.55, 10.7], [8.5, 5.42, 2.23], [7.74, 2.44, 8.18], [10.54, 9.5, 6.82], [3.9, 9.67, 3.85], [0.56, 1.31, 8.93], [0.76, 5.61, 3.42], [8.68, 6.83, 5.08], [2.24, 7.79, 1.47], [4.63, 5.45, 2.39], [10.46, 6.67, 9.52], [7.8, 8.81, 9.14], [4.82, 10.17, 7.34], [7.24, 5.66, 10.09], [6.01, 6.97, 7.01], [3.95, 2.64, 8.92], [2.08, 0.87, 6.25], [3.7, 2.51, 3.47], [1.97, 4.1, 0.91], [5.92, 3.04, 0.52], [6.52, 4.09, 4.91], [3.47, 4.78, 5.98], [2.11, 8.75, 9.31]], "N": [[0.62, 2.19, 7.1], [7.37, 5.5, 6.25], [10.69, 4.33, 1.92], [8.16, 0.68, 4.28], [4.02, 9.21, 8.81], [5.6, 2.19, 4.4], [3.63, 7.28, 10.7], [5.91, 9.84, 4.37], [2.42, 5.69, 2.14], [8.8, 9.93, 0.36], [8.98, 6.5, 0.25], [1.29, 10.34, 8.04], [2.56, 2.6, 5.15], [6.69, 5.25, 3.22], [8.4, 7.46, 2.85], [9.89, 6.16, 6.86], [3.9, 1.32, 7.4], [6.04, 2.97, 9.25], [3.84, 0.59, 2.79], [1.43, 5.14, 5.39], [0.56, 4.74, 9.99], [5.56, 5.32, 0.51], [6.61, 8.97, 7.44], [7.84, 4.06, 0.71], [1.58, 6.86, 8.25], [4.07, 3.47, 1.64], [0.69, 7.88, 0.08], [6.27, 9.7, 1.67], [2.97, 9.6, 0.59], [8.52, 4.33, 8.76]], "O": [[4.27, 6.57, 6.18], [0.71, 10.52, 5.15], [9.35, 1.88, 9.42], [3.29, 4.74, 10.02], [3.48, 10.01, 5.77], [9.75, 8.59, 8.5], [6.59, 7.75, 10.34], [0.74, 8.03, 5.55], [4.41, 4.54, 4.21], [7.84, 6.77, 8.38], [6.59, 10.41, 9.84], [8.1, 2.88, 6.18], [1.69, 2.35, 2.19], [10.45, 2.6, 4.47], [6.45, 0.88, 6.92], [2.21, 8.84, 3.28], [0.31, 7.44, 2.88], [9.53, 5.33, 4.02], [10.56, 9.9, 2.49], [2.79, 4.06, 7.74], [9.13, 8.8, 5.42], [0.79, 0.36, 0.08], [4.4, 1.41, 10.57], [5.31, 6.01, 8.76], [6.83, 7.69, 5.14], [2.1, 2.32, 9.95], [5.21, 3.71, 6.56], [9.8, 1.88, 1.45], [7.01, 1.36, 1.17], [9.18, 0.31, 6.8], [4.54, 7.6, 2.77]], "Si": [[7.23, 10.58, 0.59], [8.54, 5.46, 7.5], [4.44, 5.94, 10.15]], "Zr": [[6.49, 0.71, 3.21], [6.47, 8.13, 3.11], [2.77, 0.85, 0.87], [4.87, 9.04, 10.7], [9.66, 8.22, 1.41]]}}, "density": {"method": "The volume that VASP's r²SCAN+rVV10 gave after the learned potential's quench.", "known_error": "It was 4% from the measured density (root mean square) in 45 oxide glasses and dense films.", "g_per_cm3": 7.93}, "thermal_conductivity": {"method": "Calculated by the harmonic theory of Allen and Feldman, in r²SCAN+rVV10 without spin, by our plane-wave PAW DFT code. That relaxed the cell's atoms again at its volume, to 0.003 eV/Å, and found its force constants by perturbation theory, at 500 eV and Γ. They were interpolated to 4×4×4 wavevectors, with the long-ranged forces of the Born charges. A mode's diffusivity sums its couplings to the others by the heat flux, and we gave that sum's delta function a Gaussian's standard deviation of 1.2 meV, which is four spacings of the lower half of the modes. The modes have Bose–Einstein statistics, and the structure is frozen at every temperature. Anharmonicity, the long free paths of sound waves, any electrons' heat and a film's interfaces are left out.", "known_error": "It usually reads low, and it failed its check on films. For about 55 bulk oxide glasses at room temperature, it gave a median 0.8 of the measured value, and 0.65 to 1.1 for eight in ten. About a quarter of those were measured as diffusivities, which we multiplied by our own heat capacities. For 19 oxide and nitride films the median was 0.8 too, but that range was 0.5 to 1.6, and it predicted the changes between one laboratory's films no better than assuming none. In–Zn and In–Ga–Zn oxides read 0.45 to 0.75, and no oxide of Hf or Zr could be checked. Other temperatures are nearly unchecked, and the cold values can be much lower still, as Si₃N₄'s was at 100 K.", "at_300_k_w_per_m_k": 0.773, "along_x_y_and_z_at_300_k_w_per_m_k": [0.835, 0.702, 0.781], "by_temperature_w_per_m_k": {"100 K": 0.357, "150 K": 0.502, "200 K": 0.619, "250 K": 0.707, "300 K": 0.773, "400 K": 0.857, "500 K": 0.905, "600 K": 0.934}}, "dielectric_response": {"method": "Perturbation theory in r²SCAN+rVV10 by our DFT code, on a shifted 2×2×2 mesh, with the ions' part from the harmonic modes at Γ. One soft mode can dominate that part in a cell.", "known_error": "These weren't themselves checked against measurements. In 356 oxide cells both constants were a median 2% above those of a method in VASP, whose static constant erred by about 25% against measured oxides. That one was 1.6 to 1.8 times too high for five of nine films with much La or Zr, and only 0.4 to 0.6 of the four highest measured constants, those of Nb₂O₅, SrTa₂O₆, LaLuO₃ and a bismuth borate.", "electronic_dielectric_constant": 5.48, "static_dielectric_constant": 20.3, "mean_born_charges_e": {"Al": 2.97, "Hf": 4.77, "N": -3.12, "O": -2.52, "Si": 3.31, "Zr": 4.68}}, "notes_on_the_results": {"remarks": ["1 of the 6 melts showed Bragg peaks at first, and ended amorphous only when cooled again, faster."]}, "run_times": ["r²SCAN+rVV10 relaxation, perturbation theory with a field and Allen–Feldman sums in our DFT code (101 atoms): 764 s on 16 vCPUs (AMD EPYC)."]}